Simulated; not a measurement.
{"formula": "Hf2S", "space_group": "P6_3/mmc", "property": "barrier to an atom's migration", "of": {"atom": "S", "mechanism": "vacancy", "path": "the easiest that leads in all three directions"}, "method": {"name": "r²SCAN in a supercell, on paths from nudged elastic bands in the learned potential PET-MAD", "program": "The DFT code, with UPET 0.3.1 and ASE 3.30 for the paths"}, "notes": ["The barrier is the least energy, above the lowest form of one isolated vacancy, at which the hops that were found join into one network in three directions. The energy to make the vacancy, its binding to other defects, and zero-point motion are left out.", "The supercell has 54 atoms and repeats every 10.1 Å, with the crystal's lattice held. The vacancy is neutral, since the crystal is a metal.", "The potential's own figures and the size corrections come from structures that the learned potential PET-MAD relaxed and DFT didn't. The potential was trained on r²SCAN.", "Each energy has its own size correction, for the strain between the defect and its periodic copies, which the potential finds in a cell of 324 atoms.", "The search follows a limited number of forms and hops, and can miss a lower path.", "Fixed settings of the search for hops, unless a run says otherwise: BFGS relaxes the defect's forms to 0.015 eV/Å or for 150 steps, whichever comes first. Each hop is first relaxed halfway along, in up to 5 of the roomiest ways past the atoms in between. Only hops that may bear on a barrier, and a few more, get a band, by one of those ways. Another way gets one only if its middle lies below that band's top, so a lower way can be missed. A band starts with 5 to 9 images between its ends, and has springs of 1 eV/Å² and the improved tangent. FIRE moves it to 0.3 eV/Å or for 25 steps, and then, with its top image climbing and looser limits for the others, to 0.04 eV/Å or for 80 steps. A band that passes a resting place is split there. A top image that hasn't settled is then moved on its own, by BFGS. A hop is given up if its ends relax to other places, if over 0.12 eV/Å is left on its top image, or if an atom jumps over 2.2 Å between images. In a larger cell BFGS relaxes each form and saddle to 0.01 eV/Å or for 110 steps, with a saddle kept from moving along its band. Any band still running 120 minutes into the search is stopped, and so is any relaxation at 180 minutes.", "Fixed settings of DFT's correction of a hop: it takes up to 10 quasi-Newton steps, which start from the potential's force constants and move no atom over 0.2 Å. They end once the next is predicted to change the energy by under 0.02 eV, or 0.06 after the last that is allowed, and that change is added. A saddle whose first forces reach 0.15 eV/Å (rms) is also tested by a step off it, if any step is left.", "The values leave out spin–orbit coupling."], "caution": "Some of these results are doubtful; see the notes after them.", "values": {"barrier_in_all_three_directions_eV": 4.2, "hops_calculated_in_DFT": [{"between": "two S sites", "length_Å": 5.87, "direction": "along c", "saddle_above_the_lowest_form_eV": 4.2}], "neighbours_of_the_moving_atom": {"at_the_limiting_saddle": "4 Hf at 2.30 to 2.67 Å, 1 more Hf at 2.74 Å and 2 S at 3.25 Å", "nearest_other_atom_there": "Hf at 3.38 Å", "nearest_Hf_there_had_they_not_moved": "1.70 to 2.91 Å", "nearest_Hf_when_it_is_on_its_lattice_site": "6 at 2.63 Å"}, "size_correction_in_the_barrier_eV": -0.31, "by_the_learned_potential_alone": {"barrier_in_all_three_directions_eV": 4.41, "energies_along_the_limiting_hop_without_size_correction_eV": [0.01, 2.07, 4.72, 3.58, 2.99, 3.07, 3.45, 4.25, 4.68, 3.09, 0.0], "limiting_hop_bows_by_Å": 1.0}}, "structure": {"cell": {"a": 3.381, "c": 11.74}, "sites": [["Hf", "4f", "1/3", "2/3", 0.1005], ["S", "2b", 0, 0, 0.25]], "relaxed_in": "r²SCAN", "starting_structure": "a calculated one from the Materials Project"}, "ground_state": {"method": "r²SCAN", "program": "dft", "energy_above_hull_meV_per_atom": 0, "magnetic_order": "none"}, "notes_on_the_results": {"notes": ["The path also needs 1 other kind of hop, with a lower saddle, which this calculation left to the potential. The search tries no hop longer than 6.3 Å, and the 4.20 eV hop is nearly that long, so it may have missed a lower path.", "In the potential, and before any correction for the cell's size, the limiting hop has a resting place on the way, 1.73 eV below the saddle.", "On the potential's vacancy and saddle, r²SCAN found forces of 0.16 eV/Å (rms). Relaxing them in r²SCAN moved atoms by up to 0.65 Å. That took 1 step for the vacancy and 9 steps for the saddle.", "Of 2 candidate hops, the potential has a finished band for each. With no correction for the cell's size, it has the limiting hop's top at 4.72 eV. The lowest hop that this calculation left to the potential is one of 3.38 Å along a, with its top at 2.66 eV.", "The easiest path, which crosses the crystal in the ab plane, takes 3.02 eV, by a calculation that rests partly on structures which only the potential relaxed.", "The potential's own barrier is rough, as any over 3 eV is, since a potential learns few cells that are so squeezed.", "In the supercell the potential has 2.66 eV for the saddle that limits its own easiest path, and on the same structures, with no atom moved, a second potential, PET-OMat, has 2.23 eV."]}, "run_times": {"this_property": ["The learned potential PET-MAD, relaxations and nudged elastic bands for a vacancy's hops, then single points of the smaller cell in PET-OMat (53 atoms, at least 2 paths, minima and saddles relaxed again with 323 atoms): 19 min on 16 vCPUs (AMD EPYC).", "The learned potential PET-MAD, finite-difference Hessian to precondition DFT's steps, 2 runs (53 atoms): 35 to 46 s each on 4 vCPUs (AMD EPYC).", "r²SCAN single point, 12 runs (53 atoms, 4×4×4 k-mesh): 81 s to 8.9 min each on 16 vCPUs, summing to 35 min.", "Together these used 14 vCPU-hours."]}}